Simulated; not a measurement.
{"formula": "Sc3NiRu2In3", "space_group": "P-62m", "property": "electric field gradients and quadrupole couplings", "method": {"name": "r²SCAN", "program": "our DFT code", "known_error": "In our tests on 74 crystals, 83 quadrupole couplings of various elements lay typically 10% from the measured ones, and within 25% four times in five, though small ones can be far off."}, "notes": ["The gradients are for atoms at rest. Vzz is the tensor's principal value of largest size. A coupling is the size of eQVzz/h, for the isotope's tabulated quadrupole moment Q (Stone, IAEA, INDC(NDS)-0833, 2021).", "Spin–orbit coupling is left out, which can move the gradients at and beside In. In our tests it moved some heavy elements' by next to nothing, and Bi's in Bi₂Se₃ by over half.", "The gradient at Ni is less sure than the known error says. In our repeats of gradients over 0.3 × 10²¹ V/m² that passed our other checks, our DFT code's and VASP's sizes differed by over a quarter at 17 of 48 sites of Ni and 12 of 44 of Ir, against 4% of all others."], "caution": "Some of these results are doubtful; see the notes after them.", "structure": {"cell": {"a": 7.484, "c": 3.384}, "sites": [["Sc", "3f", 0.4018, 0, 0], ["Ni", "1a", 0, 0, 0], ["Ru", "2d", "1/3", "2/3", 0.5], ["In", "3g", 0.737, 0, 0.5]], "relaxed_in": "r²SCAN", "starting_structure": "a calculated one from the Alexandria database"}, "values": {"sites": {"Sc": {"Vzz_1e21_V_per_m2": 2.61, "asymmetry": 0.22, "isotope": "45Sc", "quadrupole_coupling_size_MHz": 13.9, "highest_NQR_line_MHz": 2.96}, "Ni": {"Vzz_1e21_V_per_m2": 3.83, "asymmetry": 0.0, "isotope": "61Ni", "quadrupole_coupling_size_MHz": 15.0, "highest_NQR_line_MHz": 7.49}, "Ru": {"Vzz_1e21_V_per_m2": 4.31, "asymmetry": 0.0, "isotope": "101Ru", "quadrupole_coupling_size_MHz": 47.9, "highest_NQR_line_MHz": 14.4}, "In": {"Vzz_1e21_V_per_m2": 7.31, "asymmetry": 0.16, "Vzz_axis": "along c", "isotope": "115In", "quadrupole_coupling_size_MHz": 136, "highest_NQR_line_MHz": 22.7}}}, "ground_state": {"method": "r²SCAN", "program": "our DFT code", "energy_above_hull_meV_per_atom": 62, "magnetic_order": "none"}, "repeats": [{"of": "a calculation of field gradients", "report": ["Electric field gradients at In, by VASP in r²SCAN, for the crystal at rest. Vzz is the tensor's principal value of largest size, in 10²¹ V/m², and η its asymmetry. C_Q is the size of eQVzz/h, for ¹¹⁵In, which has spin 9/2 and Q = +772 mb. Every atom is held where it was in our DFT code's calculation of the field gradients.", "In: Vzz = +6.68 along c and η = 0.19, so ¹¹⁵In has C_Q = 125 MHz and its highest NQR line at 20.7 MHz.", "Vzz at other sites: Sc +2.79, Ni +4.08, Ru +4.55.", "Spin–orbit coupling is left out, which can move the gradients at and beside In.", "In our tests in r²SCAN, gradients of over 10²¹ V/m² differed between the two codes by 2.5% in the median, and by 14% or more at one site in ten.", "The number of sites follows from the structure, which the repeat holds, so it isn't checked."]}], "notes_on_the_results": {"notes": ["By Löwdin's projections, In's p orbital along the axis of Vzz holds 0.77 electrons, and the two across it 0.83 each on average. These counts move charge from anions to cations, so they compare only between sites with like neighbours, and to about 0.03 electron. In our tests an imbalance of under 0.2 electron followed the gradient poorly.", "At Sc, Ni and Ru, a coarser mesh of k-points may change the gradient by up to a quarter, or by 0.04 × 10²¹ V/m² where it is small."]}, "run_times": {"this_property": ["Our DFT code, r²SCAN single point with electric field gradients (9 atoms, 2,904 k-points): 40 s on 16 vCPUs (Intel Xeon).", "Our DFT code, r²SCAN single point with electric field gradients (9 atoms, 1,539 k-points): 96 s on 4 vCPUs (Intel Xeon).", "Our DFT code, r²SCAN single point (9 atoms, 735 k-points): 59 s on 4 vCPUs (Intel Xeon).", "Together these used 21 vCPU-minutes."]}}